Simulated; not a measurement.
{"formula": "MgNi2Sn", "space_group": "P6_3/mmc", "property": "plasma frequency and Fermi velocity", "method": {"name": "r²SCAN", "program": "The DFT code and BoltzTraP2 26.3.1", "known_error": "In our tests on 28 metals, its plasma frequencies missed the measured ones by 13% in the median and were mostly too high, most of all in the magnets Fe and FeSn, at 1.7 and 2.6 times the measured."}, "notes": ["BoltzTraP2 interpolated the bands from 6138 irreducible k-points. The sums over the Fermi surface are at 300 K, without spin–orbit coupling. The plasma frequency is Drude's, unscreened. All electrons are taken to have one mean free path λ, which isn't calculated. Correlations that make electrons heavier are left out."], "structure": {"cell": {"a": 4.259, "c": 7.558}, "sites": [["Mg", "2a", 0, 0, 0], ["Ni", "4f", "1/3", "2/3", 0.5899], ["Sn", "2c", "1/3", "2/3", 0.25]], "relaxed_in": "r²SCAN", "starting_structure": "a calculated one from the Open Quantum Materials Database"}, "values": {"plasma_frequency_eV": 5.18, "rms_fermi_velocity_1e5_m_per_s": 5.74, "resistivity_times_mean_free_path_1e-16_ohm_m2": 10.7, "lowest_plasma_frequency_eV": 5.11, "highest_plasma_frequency_eV": 5.31, "resistivity_times_mean_free_path_along_best_axis_1e-16_ohm_m2": 9.8, "resistivity_times_mean_free_path_along_worst_axis_1e-16_ohm_m2": 11.2}, "ground_state": {"method": "r²SCAN", "program": "dft", "energy_above_hull_meV_per_atom": 11, "magnetic_order": "none"}, "notes_on_the_results": {"notes": ["The plasma frequency is 5.11 eV in the ab plane and 5.31 along c, with a root mean square of 5.18. On their own k-mesh, these sums have 0.46 states per eV and atom at the Fermi level.", "The resistivity times λ is 11.2 × 10⁻¹⁶ Ω m² in the ab plane and 9.80 along c, with a harmonic mean of 10.7."]}, "run_times": {"this_property": ["r²SCAN single point with band energies, 2 runs (8 atoms, 486 k-points): 16 s (bands at 64 k-points) and 22 s (bands at 150 k-points) on 4 vCPUs (AMD EPYC).", "r²SCAN single point with band energies, 13 runs (8 atoms, 486 k-points): from 8 s (bands at 320 k-points) to 30 s (bands at 1,535 k-points) on 16 vCPUs (AMD EPYC), summing to 3.3 min.", "BoltzTraP2, band interpolation and Boltzmann transport, 5 runs (8 atoms, 6 bands): from 6 s (64 irreducible k-points) to 42 s (2,288 irreducible k-points) on 4 vCPUs (AMD EPYC), summing to 74 s.", "BoltzTraP2, band interpolation and Boltzmann transport (8 atoms, 6 bands, 6,138 irreducible k-points): 4.6 min on 32 vCPUs (AMD EPYC).", "Together these used 3.5 vCPU-hours."]}}